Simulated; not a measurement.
{"formula": "RbOs2O6", "space_group": "Fd-3m", "property": "sound speeds, the Debye temperature, and rough estimates of the thermal conductivity", "method": {"name": "Christoffel's equation for sound, starting from the crystal as relaxed in r²SCAN+D3", "program": "dft", "run_in": "r²SCAN+D3", "by_quantity": ["Debye temperature, longitudinal speed of sound, transverse speed of sound: r²SCAN+D3, from the elastic constants"], "in_general": "The elastic constants, from strained cells in the ground state's own method, give the speeds and the Debye temperature. Cahill's model gives the conductivity of a glass, and Slack's formula a rough one for the crystal, with no scattering calculated and the anharmonicity guessed from Poisson's ratio. In our test on 51 measured crystals, with r²SCAN's elastic constants, Slack's was typically off by a factor of 2.6, either way. The ground state's own program gives the stresses. Our own scripts fit the elastic constants to them, and apply the published formulas.", "caveats": ["The ground state's runs didn't search the filling of the open d or f shell, so a state of lower energy, perhaps with a gap, may have been missed."]}, "values": {"longitudinal_sound_speed_of_a_polycrystal_in_km/s": 5.88, "shear_sound_speed_of_a_polycrystal_in_km/s": 3.43, "Debye_mean_of_the_sound_speeds_in_km/s": 3.8, "highest_sound_speed_in_any_direction_in_km/s": 6.02, "lowest_sound_speed_in_any_direction_in_km/s": 3.18, "acoustic_impedance_of_a_polycrystal_in_MRayl": 42.7, "Debye_temperature_from_the_elastic_constants_in_K": 466, "least_lattice_thermal_conductivity_at_300_K_by_Cahill's_model_in_W/(m_K)": 1.04, "lattice_thermal_conductivity_at_300_K_by_Slack's_formula_in_W/(m_K)": null}, "structure": {"origin_choice": 2, "cell": {"a": 10.091}, "sites": [["Rb", "8a", 0.125, 0.125, 0.125], ["Os", "16d", 0.5, 0.5, 0.5], ["O", "48f", 0.4335, 0.125, 0.125]], "relaxed_in": "r²SCAN+D3", "starting_structure": "a measured one from the Crystallography Open Database"}, "notes_on_the_results": {"notes": ["Sound, from the elastic constants by the DFT code's r²SCAN+D3: in a polycrystal 5.88 km/s lengthwise and 3.43 in shear, from a bulk modulus of 137 GPa, a shear modulus of 85.4 GPa and a density of 7.27 g/cm³. Its acoustic impedance is 42.7 MRayl.", "The three waves' speeds in km/s are 5.70, 3.60 and 3.60 along a. Over all directions they range from 3.18 to 6.02.", "Debye temperature: 466 K, from a mean speed of 3.80 km/s, which is over the single crystal's directions and weights the slowest waves most.", "Cahill's model gives 1.04 W/(m K) at 300 K for the conductivity that its lattice would have as a glass, which is roughly the least that it could have.", "In r²SCAN+D3 it is a metal, whose electrons carry and scatter heat, so Slack's estimate is left out."]}, "run_times": {"this_calculation": ["r²SCAN+D3 relaxation in a fixed cell for the elastic constants (36 atoms, 700 k-points, spin-polarised, 10 steps): 49 min on 32 vCPUs (AMD EPYC).", "r²SCAN+D3 relaxation in a fixed cell for the elastic constants, 4 runs (36 atoms, 700 k-points, spin-polarised): from 20 min (3 steps) to 2.2 h (7 steps) on 16 vCPUs, summing to 5.1 h.", "Together these used 109 vCPU-hours."]}}